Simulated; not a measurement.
{"formula": "Ga2SiF6", "space_group": "Fm-3m", "property": "band gap", "method": {"name": "HSE06, without phonons or spin–orbit coupling, but for the values that name the coupling", "program": "dft"}, "values": {"band_gap_eV": 5.46, "gap_type": "direct", "valence_top_at": "X", "conduction_bottom_at": "X", "least_direct_gap_eV": 5.46, "band_gap_with_spin_orbit_eV": 5.46}, "structure": {"cell": {"a": 8.08}, "sites": [["Ga", "8c", 0.25, 0.25, 0.25], ["Si", "4a", 0, 0, 0], ["F", "24e", 0.2101, 0, 0]], "relaxed_in": "r²SCAN", "starting_structure": "a calculated one from the Alexandria database"}, "ground_state": {"method": "r²SCAN", "program": "dft", "energy_above_hull_meV_per_atom": 132, "band_gap_eV": 4.65, "magnetic_order": "none"}, "notes_on_the_results": {"notes": ["Spin–orbit coupling doesn't change the gap in r²SCAN on this structure, and so is taken not to change HSE06's."], "on_the_method": {"known_error": "In our tests on ten ionic halides to which it gave 4 to 6 eV, HSE06 was 1.1 to 2.6 eV narrower than the measured band gap."}}, "run_times": {"this_property": ["HSE06 single point (9 atoms, 4×4×4 k-mesh): 8 s on 16 vCPUs (Intel Xeon).", "r²SCAN+SOC single point with band energies (9 atoms, 4×4×4 k-mesh, with a search for the band edges over many further k-points): 6 s on 16 vCPUs (Intel Xeon).", "Together these used 3.7 vCPU-minutes.", "Of these, the runs added for a study of the band edges with spin–orbit coupling (methods run: r²SCAN+SOC) used 96 vCPU-seconds.", "A calculation may also rest on runs that weren't added for it."]}}